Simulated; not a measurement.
{"material": "amorphous SiO₂/largely crystalline HfO₂ with an oxide layer of 75% Sr and 25% Sn", "family": "dipole layers between amorphous silica and largely crystalline hafnia", "design": {"dopant": "Sr", "codopant": "Sn", "share": 25}, "added_cations_1e14_per_cm2": {"Sn": 1.81, "Sr": 5.44}, "method": "Learned potentials made this structure. NEP89 quenched the two films, and PET-MAD relaxed them, and then, with every mass set to 25 u, melted the middle of the stack at 5000 K, held it at 3200 K for 4.5 ps, cooled it to 1400 K in 9 ps and then to 100 K, and relaxed it. r²SCAN at 500 eV (PAW, Γ point, dipole correction) then relaxed it for up to 12 steps, towards 0.12 eV/Å. Atoms tagged 0 stayed where the potentials put them, and those tagged 2 moved as one body. The undoped stacks' and crystalline oxides' values were calculated beforehand in the DFT code, with the same PAW files. A threshold shift is the vacuum step of a blank, which is the same stack with a layer of HfO₂, less this stack's.", "check_against_measurements": "This method missed its check: for six elements, differences between mean shifts were 0.32 V off, where 0.25 was allowed and predicting no change gives 0.44. That supports a large change's direction, and not its size. The other quantities are unchecked. No measured shift was compared for Sn. Measured with Sr alone, in other stacks: the most negative of five caps of unknown dose (Kirsch et al., Applied Physics Letters, 2008), whose shifts were 0.25 to 0.6 V in size (Sivasubramani et al., VLSI Symposium 2007).", "limits": "There is no silicon channel, gate metal or fixed charge, and the layer was put at the interface by hand. The potentials have no explicit long-range electrostatics. PET-MAD's energies favour large dipoles more than r²SCAN's do, so it probably exaggerates differences between layers. The slab's free faces can set its gap. The melt's height is fixed by an assumed volume for each oxide, which the added thickness mostly repeats.", "note": "This is one small glass. Its step scatters from glass to glass by 0.6 to 1.2 V, depending on the layer, so only the mean of many is a prediction. A state's shares are as the DFT code divides it among the atoms, and another division would give other shares.", "zero_of_the_shifts": "The blank only adds HfO₂ to HfO₂, which should shift nothing, yet its vacuum step lies 0.26 ± 0.05 V from that of the stack with no layer, for an unknown cause. So the zero of these shifts is unsure by about that much, and those from the blank were mostly more negative than the measured ones.", "threshold_shift_of_all_cells_V": {"mean": -0.89, "standard_error": 0.088, "cells": 121, "mean_from_the_stack_with_no_layer": -0.623}, "r2SCAN": {"vacuum_step_hafnia_less_silica_eV": 0.508, "slab_gap_eV": 2.156, "highest_filled_state_shares": {"O": 0.95, "Si": 0.0, "Hf": 0.04, "Sr": 0.0, "Sn": 0.0}, "lowest_empty_state_shares": {"O": 0.58, "Si": 0.07, "Hf": 0.01, "Sr": 0.04, "Sn": 0.31}, "threshold_shift_V": -2.198, "largest_force_left_eV_per_angstrom": 0.062, "dopants": {"Sn": {"effective_coordination_number": 4.61, "oxygen_bond_angstrom": 1.995, "share_of_its_oxygens_on_Si": 0.75, "share_of_its_oxygens_on_Hf": 0.12}, "Sr": {"effective_coordination_number": 5.06, "oxygen_bond_angstrom": 2.521, "share_of_its_oxygens_on_Si": 0.48, "share_of_its_oxygens_on_Hf": 0.56}}, "Si_O_Si_bridges": 42, "oxygens_on_one_Si": 12, "O_O_bonds": 0}, "structure_from_the_learned_potentials": {"cell_angstrom": [10.5, 10.5, 29.0], "elements": "O O O O O O O O O Si O O Si Si O Si Si Si O O O O O O O Si O O O O O Si O O O O O O O O O O Si Si Si O Si O O O Si O O O Si Si O O Si Si Si O Si O Si Si O O Si O Si Si O Hf O O O O O O O Hf Hf O O O Hf Hf O Hf O O O Hf Hf O Hf O O O Hf O O O O O O Hf O O O O Hf O O Hf O Hf Hf O O O O Hf O Hf O O O O O Hf O Hf Hf O Hf Hf O Hf O Hf O O O Sr O O O Sn O Sr Sr Sr O Sn Sr O O Sr O O", "tags": "100100010010101110101101110110001101111000110010000000101110111110110000222121121221112121122211111112121211212221111122122112111222221221222122111111111111111111", "positions_angstrom": [[2.372, 2.277, 10.298], [7.977, 2.748, 6.858], [0.426, 9.484, 7.44], [1.654, 7.203, 14.047], [2.584, 2.646, 5.73], [4.185, 0.449, 6.192], [9.515, 9.741, 5.254], [1.39, 5.654, 9.714], [2.039, 4.202, 7.757], [7.746, 1.691, 8.053], [8.839, 6.57, 13.976], [6.371, 1.012, 7.597], [3.336, 1.708, 9.105], [0.568, 9.525, 5.814], [5.057, 4.297, 10.918], [5.093, 4.364, 9.274], [1.402, 5.817, 11.296], [9.56, 9.828, 8.228], [8.512, 0.632, 11.502], [1.297, 8.131, 5.316], [8.505, 6.113, 10.138], [4.238, 0.476, 9.756], [8.597, 4.931, 5.616], [6.139, 9.315, 12.844], [7.665, 2.259, 9.611], [2.36, 2.881, 11.8], [0.085, 3.268, 6.228], [6.482, 6.764, 12.116], [4.804, 8.468, 10.696], [8.351, 9.051, 7.472], [9.152, 0.88, 8.058], [5.559, 10.349, 6.85], [3.825, 2.558, 12.495], [10.477, 5.936, 12.097], [2.138, 6.81, 7.492], [8.717, 8.639, 11.945], [9.523, 9.467, 9.794], [6.84, 9.831, 10.023], [2.122, 4.484, 11.906], [9.245, 4.48, 8.2], [2.243, 1.184, 7.883], [7.773, 6.522, 7.568], [5.476, 8.043, 12.172], [2.612, 7.93, 12.918], [9.147, 3.828, 6.692], [1.614, 5.299, 5.434], [5.261, 3.401, 12.262], [8.038, 7.598, 5.231], [1.598, 0.23, 5.481], [6.657, 4.666, 8.827], [1.607, 3.85, 6.238], [4.051, 5.562, 8.75], [10.165, 6.702, 6.596], [6.602, 9.758, 5.71], [7.902, 2.126, 11.216], [1.216, 6.734, 6.157], [1.07, 2.156, 12.53], [4.197, 7.578, 13.163], [5.227, 9.651, 9.664], [2.69, 1.112, 6.313], [5.11, 4.175, 15.222], [2.188, 7.206, 11.526], [10.091, 2.662, 13.218], [2.407, 9.51, 12.969], [8.235, 9.688, 10.806], [8.066, 5.465, 8.748], [4.425, 2.922, 8.762], [6.466, 2.327, 11.957], [8.619, 6.443, 6.195], [5.19, 9.317, 8.081], [2.451, 5.576, 8.505], [8.099, 9.102, 5.861], [5.482, 3.999, 21.952], [4.013, 7.5, 23.339], [2.717, 2.252, 23.714], [4.134, 5.787, 19.798], [5.159, 9.249, 23.765], [6.831, 5.75, 20.088], [0.601, 5.846, 16.228], [8.012, 4.001, 21.762], [7.08, 7.167, 17.925], [6.599, 5.749, 22.243], [1.348, 2.252, 22.239], [1.553, 2.248, 20.145], [9.667, 3.942, 18.1], [6.893, 3.952, 18.171], [1.35, 9.251, 22.237], [0.291, 5.788, 18.29], [10.41, 2.249, 23.766], [2.983, 0.576, 19.596], [6.746, 0.703, 18.089], [2.718, 9.254, 23.712], [2.716, 5.755, 23.713], [4.012, 0.499, 23.342], [8.249, 4.038, 19.653], [1.654, 3.777, 18.076], [2.971, 4.06, 19.634], [9.716, 7.621, 18.026], [1.567, 5.697, 19.984], [9.414, 9.316, 19.876], [5.027, 9.501, 17.46], [2.762, 7.501, 21.755], [4.087, 9.384, 19.466], [5.157, 5.748, 23.765], [1.613, 9.297, 20.097], [7.967, 5.752, 23.718], [6.805, 2.25, 20.136], [5.565, 2.359, 18.483], [0.232, 4.002, 21.953], [4.5, 7.428, 17.924], [0.233, 7.502, 21.952], [10.411, 9.251, 23.765], [9.263, 7.501, 23.345], [9.515, 0.546, 17.934], [9.343, 5.804, 19.761], [5.667, 5.71, 18.325], [6.371, 9.638, 15.937], [0.338, 9.289, 18.516], [4.011, 3.998, 23.343], [8.013, 0.501, 21.76], [4.174, 0.914, 17.813], [7.969, 2.253, 23.72], [8.014, 7.5, 21.76], [0.215, 2.234, 18.616], [1.727, 7.578, 18.133], [6.6, 2.251, 22.245], [6.927, 9.226, 20.079], [4.1, 2.29, 19.935], [4.316, 4.001, 18.04], [2.762, 0.501, 21.756], [5.484, 0.501, 21.952], [9.265, 0.499, 23.343], [0.234, 0.501, 21.948], [1.348, 5.752, 22.239], [3.123, 7.573, 19.587], [5.159, 2.25, 23.769], [6.6, 9.25, 22.242], [8.069, 0.44, 19.624], [5.486, 7.5, 21.951], [9.262, 4.0, 23.346], [7.968, 9.253, 23.717], [8.18, 7.553, 19.56], [2.76, 4.001, 21.758], [10.41, 5.751, 23.767], [1.53, 0.597, 18.113], [2.874, 2.526, 16.388], [9.045, 3.049, 11.964], [5.73, 5.464, 16.046], [5.648, 4.178, 13.615], [8.463, 6.66, 11.997], [3.511, 4.404, 15.166], [4.579, 10.365, 14.192], [0.18, 10.19, 12.65], [3.059, 6.802, 16.061], [5.489, 2.668, 15.829], [0.162, 5.838, 14.337], [7.126, 7.384, 15.525], [9.292, 2.206, 19.973], [3.68, 9.285, 16.1], [7.797, 1.112, 15.958], [10.432, 3.901, 14.164], [9.598, 1.392, 14.056]]}, "structure_after_r2SCAN": {"cell_angstrom": [10.5, 10.5, 29.0], "elements": "O O O O O O O O O Si O O Si Si O Si Si Si O O O O O O O Si O O O O O Si O O O O O O O O O O Si Si Si O Si O O O Si O O O Si Si O O Si Si Si O Si O Si Si O O Si O Si Si O Hf O O O O O O O Hf Hf O O O Hf Hf O Hf O O O Hf Hf O Hf O O O Hf O O O O O O Hf O O O O Hf O O Hf O Hf Hf O O O O Hf O Hf O O O O O Hf O Hf Hf O Hf Hf O Hf O Hf O O O Sr O O O Sn O Sr Sr Sr O Sn Sr O O Sr O O", "tags": "100100010010101110101101110110001101111000110010000000101110111110110000222121121221112121122211111112121211212221111122122112111222221221222122111111111111111111", "positions_angstrom": [[2.387, 2.331, 10.277], [7.977, 2.748, 6.858], [0.426, 9.484, 7.44], [1.277, 7.715, 13.683], [2.584, 2.646, 5.73], [4.185, 0.449, 6.192], [9.515, 9.741, 5.254], [1.301, 5.596, 9.63], [2.039, 4.202, 7.757], [7.746, 1.691, 8.053], [8.602, 6.579, 13.861], [6.371, 1.012, 7.597], [3.331, 1.752, 9.087], [0.568, 9.525, 5.814], [5.013, 4.284, 10.844], [5.088, 4.361, 9.226], [1.325, 5.831, 11.202], [9.56, 9.828, 8.228], [8.48, 0.684, 11.548], [1.297, 8.131, 5.316], [8.504, 6.142, 10.11], [4.268, 0.553, 9.721], [8.597, 4.931, 5.616], [6.084, 9.186, 12.924], [7.642, 2.26, 9.618], [2.334, 2.938, 11.777], [0.085, 3.268, 6.228], [6.285, 6.766, 11.863], [4.706, 8.583, 10.673], [8.351, 9.051, 7.472], [9.152, 0.88, 8.058], [5.559, 10.349, 6.85], [3.806, 2.627, 12.49], [10.405, 5.983, 12.002], [2.138, 6.81, 7.492], [8.649, 8.675, 11.947], [9.489, 9.488, 9.79], [6.818, 9.885, 10.049], [2.09, 4.533, 11.825], [9.245, 4.48, 8.2], [2.243, 1.184, 7.883], [7.773, 6.522, 7.568], [5.324, 8.047, 12.128], [2.443, 8.149, 12.58], [9.147, 3.828, 6.692], [1.614, 5.299, 5.434], [5.219, 3.517, 12.243], [8.038, 7.598, 5.231], [1.598, 0.23, 5.481], [6.657, 4.666, 8.827], [1.607, 3.85, 6.238], [4.051, 5.562, 8.75], [10.165, 6.702, 6.596], [6.602, 9.758, 5.71], [7.894, 2.183, 11.233], [1.216, 6.734, 6.157], [1.067, 2.231, 12.554], [3.96, 7.71, 13.038], [5.218, 9.713, 9.651], [2.69, 1.112, 6.313], [4.78, 4.788, 14.998], [2.138, 7.214, 11.298], [10.093, 2.8, 13.191], [2.332, 9.728, 12.44], [8.23, 9.751, 10.816], [8.066, 5.465, 8.748], [4.418, 2.941, 8.672], [6.472, 2.443, 12.023], [8.619, 6.443, 6.195], [5.19, 9.317, 8.081], [2.451, 5.576, 8.505], [8.099, 9.102, 5.861], [4.982, 4.759, 21.577], [3.513, 8.26, 22.964], [2.217, 3.013, 23.339], [3.647, 6.542, 19.466], [4.659, 10.009, 23.39], [6.359, 6.514, 19.736], [0.365, 6.468, 15.943], [7.512, 4.761, 21.387], [6.589, 7.925, 17.595], [6.099, 6.509, 21.868], [0.848, 3.012, 21.864], [1.066, 2.982, 19.768], [9.201, 4.709, 17.737], [6.424, 4.73, 17.834], [0.85, 10.011, 21.862], [-0.171, 6.544, 17.969], [9.91, 3.009, 23.391], [2.496, 1.324, 19.223], [6.232, 1.403, 17.743], [2.218, 10.014, 23.337], [2.216, 6.516, 23.338], [3.512, 1.259, 22.967], [7.779, 4.784, 19.296], [1.198, 4.456, 17.704], [2.493, 4.799, 19.262], [9.233, 8.366, 17.571], [1.084, 6.44, 19.604], [8.934, 10.048, 19.491], [4.58, 10.233, 17.118], [2.263, 8.261, 21.38], [3.608, 10.14, 19.103], [4.657, 6.509, 23.39], [1.131, 10.052, 19.716], [7.467, 6.512, 23.343], [6.329, 3.005, 19.738], [5.083, 3.114, 18.064], [-0.268, 4.762, 21.578], [4.036, 8.185, 17.596], [-0.266, 8.262, 21.577], [9.911, 10.011, 23.39], [8.763, 8.261, 22.97], [9.008, 1.287, 17.576], [8.867, 6.576, 19.394], [5.194, 6.461, 18.033], [5.99, 10.295, 15.62], [-0.14, 10.03, 18.144], [3.511, 4.759, 22.968], [7.513, 1.261, 21.385], [3.677, 1.62, 17.436], [7.469, 3.013, 23.344], [7.514, 8.26, 21.385], [-0.263, 2.981, 18.248], [1.256, 8.33, 17.765], [6.1, 3.011, 21.87], [6.44, 9.978, 19.701], [3.614, 3.044, 19.521], [3.832, 4.804, 17.664], [2.262, 1.262, 21.381], [4.984, 1.261, 21.577], [8.765, 1.26, 22.968], [-0.266, 1.261, 21.573], [0.848, 6.513, 21.864], [2.642, 8.334, 19.237], [4.659, 3.01, 23.394], [6.1, 10.011, 21.867], [7.573, 1.19, 19.271], [4.986, 8.26, 21.576], [8.762, 4.76, 22.971], [7.468, 10.014, 23.342], [7.702, 8.314, 19.208], [2.26, 4.761, 21.383], [9.91, 6.511, 23.392], [1.034, 1.324, 17.718], [2.369, 3.16, 16.002], [9.049, 3.14, 11.912], [5.323, 6.178, 15.679], [5.518, 4.466, 13.485], [8.262, 6.717, 11.935], [3.194, 4.969, 14.738], [4.396, 10.674, 13.757], [0.081, 10.149, 13.062], [2.749, 7.416, 15.752], [5.131, 3.363, 15.769], [0.024, 6.061, 14.117], [6.928, 8.033, 15.276], [8.817, 2.96, 19.601], [3.282, 9.961, 15.673], [7.392, 1.766, 15.701], [10.476, 4.068, 14.106], [9.524, 1.596, 14.068]]}, "run_times": ["melt and quench of 2 cells with the learned potential PET-MAD, 64 runs (162 atoms): 2,131 to 4,715 s each on 4 vCPUs (AMD EPYC, Intel Xeon).", "r²SCAN relaxation, 127 runs (162 atoms): 116 to 2,075 s each on 16 vCPUs (AMD EPYC, Intel Xeon).", "HSE06 single point, 3 runs (162 atoms): 518 to 958 s each on 16 vCPUs (AMD EPYC)."]}